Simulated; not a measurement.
{"formula": "Cu3V2O8", "space_group": "P-1", "property": "barrier to an ion's migration", "of": {"ion": "Cu", "charge": 2, "mechanism": "interstitial", "path": "the easiest"}, "method": {"name": "r²SCAN in a supercell, on paths from nudged elastic bands in the learned potential PET-OMat", "program": "The DFT code, with UPET 0.3.1 and ASE 3.30 for the paths", "known_error": "For insulators' own interstitials we have compared only four barriers with measurements, and plain r²SCAN was 0.2 to 0.4 eV too low for F in three fluorites, and 0.06 for Ag in AgBr; none of those tests was on a magnet."}, "notes": ["For such a defect a potential can be much farther from DFT than for a simple ion in a salt.", "The remaining notes are on the crystal's structure and ground state.", "r²SCAN can choose the wrong magnetic order, or give one to a crystal that really has none."], "caution": "The crystal's structure or ground state is in some doubt; see the notes after the results.", "structure": {"cell": {"a": 5.079, "b": 5.415, "c": 6.501, "alpha": 69.46, "beta": 87.89, "gamma": 68.81}, "sites": [["Cu", "1a", 0, 0, 0], ["Cu", "2i", 0.2636, 0.1872, 0.329], ["V", "2i", 0.3668, 0.3421, 0.7853], ["O", "2i", 0.1374, 0.6698, 0.6518], ["O", "2i", 0.2282, 0.1975, 0.0325], ["O", "2i", 0.3106, 0.6444, 0.167], ["O", "2i", 0.3796, 0.1396, 0.6222]], "relaxed_in": "r²SCAN", "starting_structure": "a measured one from the Crystallography Open Database"}, "values": {"barrier_eV": null}, "ground_state": {"method": "r²SCAN", "program": "dft", "energy_above_hull_meV_per_atom": 7, "magnetic_order": "antiferromagnetic"}, "notes_on_the_results": {"notes": ["No barrier is given, since with the charge of Cu as a simple ion, the saddle's supercell has no gap left, so either that isn't its charge, a level of the interstitial's own is partly filled, or the supercell is too small.", "The search ran in the learned potential PET-OMat, in a supercell of 104 atoms that repeats every 10.8 Å, with the crystal's lattice held. The interstitial is made by adding Cu²⁺, against a uniform background charge.", "As the potential relaxes it in this supercell, without DFT, the interstitial can rest in several forms. Form A is at (0.06, 0.04, 0.57), with 3 O at 1.84 to 2.00 Å and 3 Cu at 2.65 to 2.75 Å. Form B, which is 0.08 eV higher, is a pair of Cu atoms 3.02 Å apart that share one Cu1 site. Form C, which is 0.17 eV higher, is at (0.10, 0.75, 0.39), with 3 O at 1.87 to 2.18 Å and 3 Cu at 2.59 to 2.92 Å. Form D, which is 0.41 eV higher, is a pair of Cu atoms 2.61 Å apart that share one Cu2 site. In r²SCAN, form B is the lowest, and form A is 0.16 eV higher.", "Energies are counted from the interstitial's lowest form, and the potential's values, in the same supercell, are in brackets. Those values, all of the potential's other figures below and the lengths of the hops come from structures that the potential relaxed and DFT didn't. The potential's figures are counted from its own lowest form, which it puts 0.08 eV below the one that is lowest in r²SCAN. The interstitial's hops calculated in r²SCAN are one from form A to form A, of 1.38 Å, with its saddle at 0.35 eV (0.06); one from form B to form A, in which 2 atoms move together, by 1.51 and 1.25 Å, at 0.45 eV (0.29).", "The potential's own energies, on structures that it relaxed and DFT didn't, give 0.29 eV in this supercell. Taken as they stand, DFT's give a path along c at 0.45 eV. That figure fails a check, so it may be far off, and doesn't count as a value.", "In the supercell the potential has 0.29 eV for the saddle that limits its own easiest path, and on the same structures, with no atom moved, a second potential, MACE-MPA-0, has 0.28 eV.", "The remaining notes are on the crystal's structure and ground state.", "Another structure of this formula, a measured one (COD 9015127) in space group P2_1/c, lies 5 meV per atom below the crystal.", "Without a U, the gap in r²SCAN of a compound with moments on an open d shell can be several times too narrow."]}, "run_times": {"this_property": ["The learned potential PET-OMat, relaxations and nudged elastic bands for an interstitial's hops, then single points of the smaller cell in MACE-MPA-0 (105 atoms, at least 28 paths, minima and saddles relaxed again with 313 atoms): 1.7 h on 16 vCPUs (AMD EPYC).", "The learned potential PET-OMat, finite-difference Hessian to precondition DFT's steps, 4 runs (105 atoms): 79 s to 1.9 min each on 4 vCPUs (AMD EPYC), summing to 6.7 min.", "r²SCAN single point, 14 runs (105 atoms, 1 k-point, spin-polarised, charged cell): 21 to 60 s each on 16 vCPUs (AMD EPYC), summing to 7.3 min.", "Together these used 29 vCPU-hours."]}}